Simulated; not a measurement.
{"formula": "Mn7SiO12", "space_group": "I4_1/acd", "property": "refractive index and optical absorption", "method": {"name": "r²SCAN+U by independent particles, moved to HSE06's gap, without excitons, local fields, phonons or spin–orbit coupling", "program": "dft", "known_error": "We have no test on magnets, and in our tests on 54 other crystals with direct gaps over 1.2 eV, it missed the refractive index measured below the gap by 3% on average."}, "notes": ["HSE06 can hold up moments and open a false gap in a compound that is really a metal, as many with one d electron or a mixed valence are.", "The onsets share the error of HSE06's gap. In our tests on 44 magnetic insulators of 3d metals, HSE06 missed the measured gap, mostly an edge of absorption, by 0.7 eV on average, and was usually too wide.", "Coordinates of k are in the reciprocal axes of the conventional cell.", "The remaining notes are on the crystal's structure and ground state.", "In our tests on oxides of divalent Mn or Ni, the gap in r²SCAN with a U was mostly too narrow, by up to 1.8 eV.", "r²SCAN+U can choose the wrong magnetic order, or give one to a crystal that really has none."], "caution": "Some of these results are doubtful; see the notes after them.", "structure": {"origin_choice": 2, "cell": {"a": 9.469, "c": 18.76}, "sites": [["Mn", "8b", 0, 0.25, 0.125], ["Mn", "16c", 0, 0, 0], ["Mn", "16e", 0.0344, 0, 0.25], ["Mn", "16f", 0.2326, 0.4826, 0.125], ["Si", "8a", 0, 0.25, 0.375], ["O", "32g", 0.0791, 0.1351, 0.9249], ["O", "32g", 0.1049, 0.1022, 0.6953], ["O", "32g", 0.144, 0.0738, 0.057]], "relaxed_in": "r²SCAN+U (U = 1.7 eV on Mn)", "starting_structure": "a measured one from the Crystallography Open Database"}, "values": {"refractive_index_at_long_wavelengths": 2.4, "electronic_permittivity": 5.74, "refractive_index_at_589_nm": 2.46, "refractive_index_at_589_nm_by_polarisation": {"across c": 2.35, "along c": 2.67}, "birefringence_at_long_wavelengths": 0.06, "birefringence_at_589_nm": 0.317, "abbe_number": null, "onset_of_direct_absorption_at_1_per_μm_eV": 1.64, "onset_above_band_gap_eV": 0.05, "onset_of_direct_absorption_at_10_per_μm_eV": 1.74, "direct_absorption_at_589_nm_per_μm": 4.5, "efficiency_of_an_ideal_solar_cell_0.5_μm_thick_by_direct_absorption_percent": 28.9}, "ground_state": {"method": "r²SCAN+U", "program": "dft", "energy_above_hull_meV_per_atom": 0, "magnetic_order": "ferromagnetic"}, "notes_on_the_results": {"notes": ["Every transition is moved up by 1.06 eV, which makes the least direct gap 1.63 eV, as in HSE06. The band gap in HSE06 is 1.60 eV, and without phonons nothing is absorbed between the two.", "The transition across r²SCAN+U's least direct gap, at a point near k = (0.45, 0.45, 0), is weak: its Kane energy 2|p|²/m is 0.05 eV, as a mean over polarisations (0.07 across c and 0.01 along c). Several states lie at each end, and the Kane energy is summed over those at one end. The first transition at that point whose mean Kane energy is 1 eV or more lies 2.19 eV higher.", "The polarisations' onsets lie close together: their spread, from where one reaches 1 per μm to where all do, is 0.04 eV.", "Up to 9 eV, the mean ε₂, smoothed by 0.1 eV, has peaks of 3.0 at 1.8 eV, 4.7 at 4.0 eV and 4.5 at 8.3 eV.", "Light of 589 nm lies above the direct gap, so the index there is the real part of a complex one, which we haven't tested and which can change fast with the wavelength. The mean index rises by 0.2654 from 656 to 486 nm, for an Abbe number of 5.6, which doesn't count, since the crystal absorbs at or near those wavelengths.", "Sunlight (AM1.5G) offers 25.5 mA/cm² above the band gap of 1.60 eV, of which a film 500 nm thick on a mirror, with no reflection at its front, absorbs 24.2. With only the radiative loss of a perfect absorber with that gap, a film's efficiency would be 28.9%. That is as uncertain as the absorption near the edge.", "The shift exceeds the gap that it corrects, so the strength of the absorption near the edge is uncertain. Where that absorption is strong, the index is uncertain too, even at long wavelengths. In a magnet one shift for all transitions is crude, and those within an ion's own shell, which colour many such crystals, are missing."]}, "run_times": {"this_property": ["HSE06 single point with band energies (80 atoms, 9 k-points, bands at 3 k-points, spin-polarised): 2.5 min on 32 vCPUs (Intel Xeon).", "r²SCAN+U single point with independent-particle optics (80 atoms, 75 k-points, 759 bands, k·p interpolation between the k-points, spin-polarised): 7.6 min on 16 vCPUs (AMD EPYC).", "r²SCAN+U single point with independent-particle optics (80 atoms, 75 k-points, 1 k-point for the optics, 236 empty bands, spin-polarised): 4.9 min on 16 vCPUs (AMD EPYC).", "Together these used 4.7 vCPU-hours."]}}